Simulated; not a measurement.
{"formula": "C15H8Cl5NO", "space_group": "P-1", "property": "electric field gradients and quadrupole couplings", "method": {"name": "r²SCAN+rVV10", "program": "dft", "known_error": "In our tests on 74 crystals, 83 quadrupole couplings of various elements lay typically 10% from the measured ones, and within 25% four times in five, though small ones can be far off."}, "notes": ["The gradients are for atoms at rest. Vzz is the tensor's principal value of largest size. A coupling is the size of eQVzz/h, for the isotope's tabulated quadrupole moment Q (Stone, IAEA, INDC(NDS)-0833, 2021). A site's number counts its element's sites in the structure's order.", "Our tests had no ²H, and no ¹⁴N in a molecule. Where water or a CH₃, NH₃ or NH₄ group turns, a measured coupling is an average, and can be far smaller.", "The remaining notes are on the crystal's structure and ground state.", "In a crystal of molecules, the gap in r²SCAN+rVV10 was typically 35 to 45% narrower than by G₀W₀ in our tests."], "caution": "Some of these results are doubtful; see the notes after them.", "structure": {"cell": {"a": 7.607, "b": 8.729, "c": 12.52, "alpha": 101.28, "beta": 99.17, "gamma": 108.8}, "sites": [["C", "2i", 0.0246, 0.3906, 0.2823], ["C", "2i", 0.0386, 0.2761, 0.4538], ["C", "2i", 0.0461, 0.7837, 0.4644], ["C", "2i", 0.0643, 0.6767, 0.6273], ["C", "2i", 0.0904, 0.7034, 0.8373], ["C", "2i", 0.1256, 0.8736, 0.8799], ["C", "2i", 0.1642, 0.6212, 0.9079], ["C", "2i", 0.223, 0.4036, 0.2951], ["C", "2i", 0.2355, 0.9617, 0.9885], ["C", "2i", 0.2329, 0.7938, 0.4629], ["C", "2i", 0.2412, 0.1926, 0.6228], ["C", "2i", 0.2494, 0.685, 0.6262], ["C", "2i", 0.2679, 0.7056, 0.0183], ["C", "2i", 0.3044, 0.8765, 0.0584], ["C", "2i", 0.3323, 0.7434, 0.5434], ["H", "2i", 0.0304, 0.52, 0.295], ["H", "2i", 0.1828, 0.2841, 0.4519], ["H", "2i", 0.2603, 0.1195, 0.547], ["H", "2i", 0.2965, 0.8403, 0.3983], ["H", "2i", 0.2888, 0.15, 0.6942], ["H", "2i", 0.3234, 0.3259, 0.6367], ["H", "2i", 0.3292, 0.6455, 0.6878], ["H", "2i", 0.4759, 0.7477, 0.5419], ["O", "2i", 0.0432, 0.1636, 0.6156], ["N", "2i", 0.3814, 0.4181, 0.3062], ["Cl", "2i", 0.0317, 0.9777, 0.7979], ["Cl", "2i", 0.1298, 0.4125, 0.8595], ["Cl", "2i", 0.287, 0.1726, 0.0349], ["Cl", "2i", 0.3512, 0.6019, 0.1049], ["Cl", "2i", 0.4355, 0.9831, 0.1923]], "relaxed_in": "r²SCAN+rVV10", "starting_structure": "a measured one from the Crystallography Open Database"}, "values": {"sites": {"C1": {"Vzz_1e21_V_per_m2": -1.92, "asymmetry": 0.85}, "C2": {"Vzz_1e21_V_per_m2": 1.79, "asymmetry": 0.09}, "C3": {"Vzz_1e21_V_per_m2": -3.47, "asymmetry": 0.12}, "C4": {"Vzz_1e21_V_per_m2": -2.36, "asymmetry": 0.67}, "C5": {"Vzz_1e21_V_per_m2": 1.1, "asymmetry": 0.68}, "C6": {"Vzz_1e21_V_per_m2": -2.5, "asymmetry": 0.97}, "C7": {"Vzz_1e21_V_per_m2": 2.56, "asymmetry": 0.96}, "C8": {"Vzz_1e21_V_per_m2": -3.63, "asymmetry": 0.03}, "C9": {"Vzz_1e21_V_per_m2": 2.48, "asymmetry": 0.79}, "C10": {"Vzz_1e21_V_per_m2": 1.97, "asymmetry": 0.37}, "C11": {"Vzz_1e21_V_per_m2": 4.68, "asymmetry": 0.09}, "C12": {"Vzz_1e21_V_per_m2": 2.37, "asymmetry": 0.1}, "C13": {"Vzz_1e21_V_per_m2": 2.5, "asymmetry": 0.74}, "C14": {"Vzz_1e21_V_per_m2": 2.38, "asymmetry": 0.92}, "C15": {"Vzz_1e21_V_per_m2": 3.03, "asymmetry": 0.09}, "H1": {"Vzz_1e21_V_per_m2": 2.56, "asymmetry": 0.02, "isotope": "2H", "quadrupole_coupling_size_MHz": 0.177, "highest_NQR_line_MHz": 0.134}, "H2": {"Vzz_1e21_V_per_m2": 2.9, "asymmetry": 0.11, "isotope": "2H", "quadrupole_coupling_size_MHz": 0.201, "highest_NQR_line_MHz": 0.156}, "H3": {"Vzz_1e21_V_per_m2": 2.7, "asymmetry": 0.08, "isotope": "2H", "quadrupole_coupling_size_MHz": 0.187, "highest_NQR_line_MHz": 0.144}, "H4": {"Vzz_1e21_V_per_m2": 2.87, "asymmetry": 0.07, "isotope": "2H", "quadrupole_coupling_size_MHz": 0.198, "highest_NQR_line_MHz": 0.152}, "H5": {"Vzz_1e21_V_per_m2": 2.77, "asymmetry": 0.09, "isotope": "2H", "quadrupole_coupling_size_MHz": 0.192, "highest_NQR_line_MHz": 0.148}, "H6": {"Vzz_1e21_V_per_m2": 2.62, "asymmetry": 0.08, "isotope": "2H", "quadrupole_coupling_size_MHz": 0.181, "highest_NQR_line_MHz": 0.14}, "H7": {"Vzz_1e21_V_per_m2": 2.84, "asymmetry": 0.07, "isotope": "2H", "quadrupole_coupling_size_MHz": 0.196, "highest_NQR_line_MHz": 0.15}, "H8": {"Vzz_1e21_V_per_m2": 2.91, "asymmetry": 0.05, "isotope": "2H", "quadrupole_coupling_size_MHz": 0.201, "highest_NQR_line_MHz": 0.153}, "O": {"Vzz_1e21_V_per_m2": 17.2, "asymmetry": 0.73, "isotope": "17O", "quadrupole_coupling_size_MHz": 10.7, "highest_NQR_line_MHz": 2.95}, "N": {"Vzz_1e21_V_per_m2": -8.12, "asymmetry": 0.09, "isotope": "14N", "quadrupole_coupling_size_MHz": 4.01, "highest_NQR_line_MHz": 3.1}, "Cl1": {"Vzz_1e21_V_per_m2": 37.1, "asymmetry": 0.17, "Vzz_axis": "towards a neighbouring C", "isotope": "35Cl", "quadrupole_coupling_size_MHz": 73.3, "highest_NQR_line_MHz": 36.8}, "Cl2": {"Vzz_1e21_V_per_m2": 37.1, "asymmetry": 0.17, "Vzz_axis": "towards a neighbouring C", "isotope": "35Cl", "quadrupole_coupling_size_MHz": 73.3, "highest_NQR_line_MHz": 36.9}, "Cl3": {"Vzz_1e21_V_per_m2": 38.0, "asymmetry": 0.21, "Vzz_axis": "towards a neighbouring C", "isotope": "35Cl", "quadrupole_coupling_size_MHz": 75.0, "highest_NQR_line_MHz": 37.8}, "Cl4": {"Vzz_1e21_V_per_m2": 37.6, "asymmetry": 0.18, "Vzz_axis": "towards a neighbouring C", "isotope": "35Cl", "quadrupole_coupling_size_MHz": 74.4, "highest_NQR_line_MHz": 37.4}, "Cl5": {"Vzz_1e21_V_per_m2": 37.7, "asymmetry": 0.21, "Vzz_axis": "towards a neighbouring C", "isotope": "35Cl", "quadrupole_coupling_size_MHz": 74.6, "highest_NQR_line_MHz": 37.6}}}, "ground_state": {"method": "r²SCAN+rVV10", "program": "dft", "energy_above_hull_meV_per_atom": 319, "magnetic_order": "none"}, "notes_on_the_results": {"notes": ["By Löwdin's projections, Cl3's p orbital along the axis of Vzz holds 1.24 electrons, and the two across it 1.93 each on average; Cl4's p orbital along the axis of Vzz holds 1.23 electrons, and the two across it 1.93 each on average; Cl5's p orbital along the axis of Vzz holds 1.23 electrons, and the two across it 1.92 each on average. These counts move charge from anions to cations, so they compare only between sites with like neighbours, and to about 0.03 electron. In our tests such counts followed large changes of a gradient, but not always those of about 10%.", "Where the asymmetry is near 1, Vzz's sign and axis say little."]}, "run_times": {"this_property": ["r²SCAN+rVV10 single point with electric field gradients (60 atoms, 60 k-points): 66 s on 16 vCPUs (AMD EPYC).", "r²SCAN+rVV10 single point (60 atoms, 60 k-points): 70 s on 16 vCPUs (Intel Xeon).", "Together these used 36 vCPU-minutes."]}}